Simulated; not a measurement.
{"formula": "Mg2CdSe3", "space_group": "Cc", "property": "orbital make-up of the electronic states", "method": {"name": "r²SCAN+rVV10, with Löwdin's projections of the states", "program": "our DFT code", "known_error": "In our tests on 61 crystals, our DFT code and VASP agreed within 0.05 eV on a centre and 1 point on a share nine times in ten, but another choice of orbitals often changes a share by 10 to 60% of itself, and typically moves a centre by 0.1 eV, or by 0.3 for an early metal's d and 0.7 for a metal's p."}, "notes": ["Our DFT code projects the states on free atoms' orbitals, made orthogonal by Löwdin's method, and our own script averages over energy, so counts and shares are approximate.", "A shell's centre is the mean energy of the middle 80% of its filled states, over all its element's atoms, and its marks are the means around their 10% and 90% points. Its count includes its share of the bonds, so a formally empty shell has one too.", "In our tests against measurement (in arXiv:1505.05245 and arXiv:2007.11150), r²SCAN put the d states of Zn and Cd 1.6 to 3.2 eV too high.", "Energies are from the valence-band top, and states are counted down to −17 eV. A shell may have gaps between its marks, so its centre is a mean and needn't be a level. Weight in a distant band can pull a mark far out, and the centre too.", "The shares of the highest filled and the lowest empty state are means over any states that are degenerate with them. Those within 0.3 eV can differ, since a flatter band nearby can outweigh that state.", "These states are calculated without spin–orbit coupling, which would split Se 4p.", "The remaining notes are on the crystal's structure and ground state.", "The gap in r²SCAN+rVV10 is typically 20 to 30% too narrow, by our tests."], "caution": "Some of these results are doubtful; see the notes after them.", "values": {"filled_shells": {"Cd 4d": {"electrons_per_atom": 10.0, "centre_eV": -7.37, "lower_mark_eV": -7.5, "upper_mark_eV": -7.2}, "Se 4p": {"electrons_per_atom": 5.3, "centre_eV": -1.55, "lower_mark_eV": -3.2, "upper_mark_eV": -0.4}}, "shares_within_0.3_eV_of_the_valence_band_top_percent": {"Se 4p": 95, "Cd 4d": 3, "the rest": 3}, "shares_within_0.3_eV_of_the_conduction_band_bottom_percent": {"Se 4p": 9, "the rest": 91}, "shares_of_the_highest_filled_state_percent": {"Se 4p": 95, "Cd 4d": 3, "the rest": 2}, "shares_of_the_lowest_empty_state_percent": {"Se 4p": 4, "the rest": 96}}, "structure": {"cell": {"a": 7.326, "b": 12.69, "c": 7.331, "beta": 109.49}, "sites": [["Mg", "4a", 0, 0.0829, 0], ["Mg", "4a", 0.002, 0.2487, 0.5], ["Cd", "4a", 0.0019, 0.4151, 0.001], ["Se", "4a", 0.3708, 0.0875, 0.1184], ["Se", "4a", 0.3732, 0.2551, 0.6288], ["Se", "4a", 0.3851, 0.4168, 0.1291]], "relaxed_in": "r²SCAN+rVV10", "starting_structure": "a calculated one from the Alexandria database"}, "ground_state": {"method": "r²SCAN+rVV10", "program": "our DFT code", "energy_above_hull_meV_per_atom": 17, "magnetic_order": "none"}, "notes_on_the_results": {"notes": ["The rest of the states lies in shells that aren't named, such as most elements' outer s, or in no orbital, as between the atoms. At the conduction-band bottom it is so large that the named shells are a poor description. Most metals' empty p shells aren't projected on, so their neighbours' counts and shares take in part of that weight."]}, "run_times": {"this_property": ["Our DFT code, r²SCAN+rVV10 single point with density of states (12 atoms, 4×4×4 k-mesh, 648-point k-mesh for the density of states): 46 s on 16 vCPUs (AMD EPYC)."]}}